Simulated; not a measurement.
{"fragment": "CH2CHCH2", "formula": "C3H5", "face": "NiSi(010)", "about": "Part of a network of reactions for the thermal atomic layer deposition of NiSi on itself. The slab was cut from the crystal at rev-vdW-DF2's lattice (a = 5.156, b = 3.364, c = 5.600 Å), and is 6.7 Å thick, with its lowest 40% of atoms held and Ni and Si outermost. In rev-vdW-DF2 its surface energy is 16% above that of the lowest face that was tried, (111), at chemical potentials midway between those of the film's equilibria with its two neighbouring solids. In rev-vdW-DF2's tests of this slab with Cl, CO and an adatom, a finer k-mesh than the energies' moved an energy of adsorption by up to 0.01 eV (0.9%), a wider cell (where the site was the same) by 0.05 eV (3.9%), and more held layers by 0.03 eV (2.3%), where the percentages are of those energies' mean size. Large adsorbates in the wide cell also shift the top atoms sideways, by up to 0.5 Å, which those tests don't cover. ", "method": "Plane-wave PAW DFT. rev-vdW-DF2 made the structures and vibrations, from starts that learned potentials proposed, and r²SCAN+rVV10, optB88-vdW and RPBE are single points on those structures. optB88-vdW is close kin to rev-vdW-DF2, so their agreement shows little, and RPBE has no dispersion, so it binds large fragments too weakly. A star marks what is adsorbed. Each fragment is alone in its cell on a clean face, where a film that grows is crowded and rough. Energies are electronic, with no zero-point energy unless they say so. The slab is Ni40Si40, with its lowest 32 atoms held, in a cell of 1.16 nm² by 22.5 Å, with a dipole correction. Its k-mesh is 2×2 shifted for structures and 3×3 shifted for energies, which are extrapolated from a Gaussian smearing of 0.2 eV. Each energy had a search for lower electronic states. rev-vdW-DF2's also tested for a magnet, and the other methods have spin only where it found one. Free molecules and solids were relaxed in rev-vdW-DF2 too, in cells and meshes of their own, and each method has one cutoff for them and the slab. Atoms count as bonded within 1.22 times the sum of their covalent radii plus 0.1 Å, and hollows of different stacking aren't told apart. Wavenumbers are with the slab held still, so by the reduced mass the stretch of a bond to one of its atoms is too low, by up to about half where that atom is much the lighter.", "search": "The learned potential PET-MAD relaxed 112 starts, which were made by docking it at random sites. It then tried 64 changes to the lowest. Another learned potential relaxed 144 more starts. DFT relaxed 5 of the proposed structures.", "known_errors": ["Against 9 binding energies of H, O and small molecules on Ru, Rh and Ir, derived from measurements, the mean absolute error was 0.33 eV (29% of the mean size) in rev-vdW-DF2, 0.49 (43%) in r²SCAN+rVV10, 0.33 (29%) in optB88-vdW and 0.29 (25%) in RPBE. In rev-vdW-DF2, all of them were too strong. RPBE's error is mostly that of NH₃ and two alkanes, which it binds too weakly or not at all. In rev-vdW-DF2, 7 differences between them of over 0.2 eV (0.61 on average) were 25% off, and 100% had the right sign. So rev-vdW-DF2 missed our pass mark (0.2 eV and 25%, with differences under 50% off and 85% right in sign). Trends between faces are barely tested. No measured case had a halogen, a precursor or a large ligand, or was on Mo or a compound.", "A random 75 early fragments were searched again, about three times as hard and from another seed. In rev-vdW-DF2 that found a state over 0.1 eV lower (3% of a mean formation energy) in 6 of them, by at most 0.8 eV. The larger ones among them had had about 50 to 65 starts on PET-MAD, where later ones have 112."], "formation_energy_eV": {"reaction": "3 CH4(g) → CH2CHCH2* + 3.5 H2(g)", "rev-vdW-DF2": 1.59, "r²SCAN+rVV10": 1.55, "optB88-vdW": 1.62, "RPBE": 2.73, "range": "1.18 eV, 63% of their mean size (0.07 eV without RPBE)", "signs": "agree"}, "in_rev-vdW-DF2": {"bonded": "C to 1 Si (×3)", "bonds_to_the_slab_Å": {"C1–Si(s)": [1.96], "C4–Si(s)": [1.92], "C6–Si(s)": [1.99]}, "own_bonds_Å": {"C1–H2": 1.1, "C1–H3": 1.11, "C1–C4": 1.56, "C4–H5": 1.1, "C4–C6": 1.54, "C6–H7": 1.14, "C6–H8": 1.1}, "bader_charge_e": -1.73, "bader_charges_e": {"C1": -0.62, "H2": 0.01, "H3": 0.01, "C4": -0.58, "H5": 0.02, "C6": -0.6, "H7": -0.01, "H8": 0.04}, "work_function_eV": {"clean": 5.01, "with_it": 4.51}, "largest_move_of_a_slab_atom_Å": 0.28, "poses_and_their_eV_above_it_on_the_structures_mesh": [["C to 1 Si (×3)", 0.0], ["C to 1 Si (×3)", 0.02], ["C to 1 Ni; C to 1 Si (×2)", 0.25], ["C to 1 Si (×2); C to 2 Ni", 0.29], ["C to 1 Si (×2); C to 1 Ni and 1 Si", 0.37]], "structure_Å": "C1 0.00 0.00 1.76; H2 -0.82 0.63 2.15; H3 0.82 0.04 2.50; C4 -0.54 -1.46 1.59; H5 -1.26 -1.65 2.40; C6 0.52 -2.59 1.61; H7 1.55 -2.11 1.72; H8 0.48 -3.19 2.54; Si(s) 0.65 0.92 0.15; Si(s) -1.55 -1.40 -0.04; Si(s) 0.63 -3.82 0.06"}, "run_times": ["a search for a fragment's poses with the learned potential PET-MAD (88 atoms): 523 s on 16 vCPUs (AMD EPYC).", "relaxations with a learned potential, and not DFT (88 atoms): 21 s on one shared H100.", "rev-vdW-DF2 relaxation of a slab, 6 runs (80 to 88 atoms): 40 to 432 s each on 16 vCPUs (AMD EPYC, Intel Xeon).", "rev-vdW-DF2 single point on a slab, with a search for lower electronic states, 3 runs (80 to 88 atoms): 25 to 293 s each on 16 vCPUs (AMD EPYC, Intel Xeon).", "r²SCAN+rVV10 single point on a slab, with a search for lower electronic states, 2 runs (80 to 88 atoms): 178 to 243 s each on 16 vCPUs (Intel Xeon).", "optB88-vdW single point on a slab, with a search for lower electronic states, 2 runs (80 to 88 atoms): 48 to 171 s each on 16 vCPUs (Intel Xeon).", "RPBE single point on a slab, with a search for lower electronic states, 2 runs (80 to 88 atoms): 28 to 226 s each on 16 vCPUs (AMD EPYC, Intel Xeon).", "rev-vdW-DF2 force constants of an adsorbate by finite differences in the DFT code, 2 runs (88 atoms): 327 to 1,232 s each on 16 vCPUs (AMD EPYC, Intel Xeon)."]}